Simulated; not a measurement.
{"formula": "Sc4Co3Pt", "space_group": "Pmmm", "property": "magnetic ground state among collinear orders", "method": {"name": "r²SCAN", "program": "dft", "known_error": "On metals of V to Ni other than oxides and halides in our tests, it told rightly whether a magnet has a net moment or is an antiferromagnet in 82 of 96, made strong magnets' net moments 14% too large on average, and gave moments to 13 of 22 that have no magnetic order. Its competing phases and elements may have used one too. Put on one zero, their energies agreed within 0.13 meV per atom in nine of ten, but about one magnetic run in fifty ended in another state."}, "notes": ["The moments are spins alone, and a site's is that within a sphere whose radius is about 0.4 of its atom's shortest bond.", "A label such as Sc1 counts that element's sites, in the structure's order.", "The values with spin–orbit coupling rest on a further run, with no atom moved and the spins started along c. All the others leave it out.", "The polarisation is averaged over about 0.1 eV.", "Moments that are too large can reverse the polarisation's sign, as they do in iron.", "r²SCAN puts the magnetic metals Cr, Fe and Co too low in energy beside many of their compounds, so one that has been made can seem unstable, most of all where that element is among its competing phases.", "In our tests r²SCAN made most magnetic metals' net moments too large, a few by over half. A weak moment can be several times too large, and even a large one may not be real."], "caution": "Some of these results are doubtful; see the notes after them.", "values": {"magnetic_order": "ferromagnetic", "kind_of_order_is_decided_in_this_method": true, "net_moment_μB_per_formula_unit": 1.15, "magnetisation_T": 0.1, "site_moments_μB": {"Sc1": -0.37, "Sc2": -0.24, "Sc3": -0.3, "Co1": 1.24, "Co2": 1.31, "Pt": 0.07}, "spin_polarisation_at_fermi_level_percent": 44, "with_spin_orbit": {"sizes_of_spin_moments_μB": {"Sc": {"from": 0.23, "to": 0.36}, "Co": 1.3}, "net_spin_moment_μB_per_formula_unit": 1.24}, "without_it_on_the_same_k_points": {"sizes_of_spin_moments_μB": {"Sc": {"from": 0.24, "to": 0.37}, "Co": 1.3}, "net_spin_moment_μB_per_formula_unit": 1.2}, "list_of_orders": [{"order": "parallel spins", "energy_meV_per_magnetic_atom": 0}, {"order": "spins opposed in half of the Co1–Co2 pairs at 3.18 Å, none of the Co1–Co1 pairs at 3.21 Å and all of the Co2–Co2 pairs at 4.46 Å", "energy_meV_per_magnetic_atom": 34}, {"order": "spins opposed in none of the Co1–Co2 pairs at 3.18 Å, half of the Co1–Co1 pairs at 3.21 Å and none of the Co2–Co2 pairs at 4.46 Å", "energy_meV_per_magnetic_atom": 49}, {"order": "spins opposed in all of the Co1–Co2 pairs at 3.18 Å, none of the Co1–Co1 pairs at 3.21 Å and all of the Co2–Co2 pairs at 4.46 Å", "energy_meV_per_magnetic_atom": 132}]}, "structure": {"cell": {"a": 3.203, "b": 4.5, "c": 8.968}, "sites": [["Sc", "1a", 0, 0, 0], ["Sc", "1c", 0, 0, 0.5], ["Sc", "2r", 0, 0.5, 0.2403], ["Co", "1f", 0.5, 0.5, 0], ["Co", "2s", 0.5, 0, 0.251], ["Pt", "1h", 0.5, 0.5, 0.5]], "relaxed_in": "r²SCAN", "starting_structure": "a calculated one from the Alexandria database"}, "ground_state": {"method": "r²SCAN", "program": "dft", "energy_above_hull_meV_per_atom": 9}, "notes_on_the_results": {"notes": ["By their coarse meshes of k-points, the list's energies can be several meV off.", "The crystal lies 9 meV per atom above another structure of this formula, one built by analogy with a form of Sc₄Ni₃Pt, in space group R-3m.", "The opposed moments on Sc are too small to count in the order's name, and over 0.5 μB they would make it ferrimagnetic.", "This is the lowest state found from 18 collinear starts. The list's distances and energies, per Co, are from rougher runs with fewer k-points, on the structure relaxed from parallel spins. With the two compared states relaxed and with the full k-points, the best other state lies 32 meV per Co higher. The list leaves out further states, from +54 up."]}}